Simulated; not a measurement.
{"formula": "Ge2TeSe", "space_group": "R3m", "property": "piezoelectric response", "method": {"name": "r²SCAN+rVV10, from the Berry phases and stresses of strained cells, the Born charges and the vibrations at Γ, at 0 K, with the response to a field in r²SCAN", "program": "dft", "known_error": "In our tests of r²SCAN on three crystals like wurtzite, d₃₃ was 2 to 20% from the measured one, and a soft crystal's coefficients, or those whose electrons' and atoms' parts largely cancel, can be much further off."}, "notes": ["The coefficients are the independent ones of one domain, in Voigt's notation, with x along a and y in the plane of a and b. e is for a held strain, and d for a free crystal.", "The remaining notes are on the crystal's structure and ground state.", "With spin–orbit coupling a gap in r²SCAN+rVV10 is usually too narrow, so it needn't be nearer the real one than the gap without."], "caution": "Some of these results are doubtful; see the notes after them.", "structure": {"cell": {"a": 3.941, "c": 23.933}, "sites": [["Ge", "3a", 0, 0, 0], ["Ge", "3a", 0, 0, 0.17], ["Te", "3a", 0, 0, 0.5681], ["Se", "3a", 0, 0, 0.3864]], "relaxed_in": "r²SCAN+rVV10", "starting_structure": "a calculated one from the Alexandria database"}, "values": {"largest_longitudinal_e_C_per_m2": 0.98, "largest_longitudinal_d_pC_per_N": 44.7, "largest_shear_d_pC_per_N": 62.2, "size_of_hydrostatic_d_pC_per_N": 25.7, "largest_longitudinal_g_mV_m_per_N": 237, "largest_thickness_coupling_k2_percent": 18.1, "largest_shear_thickness_coupling_k2_percent": 20.5, "largest_clamped_film_e31f_C_per_m2": 1.52, "largest_harvesting_figure_GPa": 9.6, "e_C_per_m2": {"e15": 0.31, "e22": -0.95, "e31": -0.23, "e33": 0.95}, "d_pC_per_N": {"d15": 40.6, "d22": -23.5, "d31": -9.5, "d33": 44.7}, "elastic_constants_GPa": {"C11": 77.4, "C12": 31.0, "C13": 17.8, "C33": 28.8, "C44": 11.6, "C14": -3.4}}, "ground_state": {"method": "r²SCAN+rVV10", "program": "dft", "energy_above_hull_meV_per_atom": 85, "magnetic_order": "none"}, "notes_on_the_results": {"notes": ["The longitudinal e is largest in size along (x, y, z) = (0.00, −0.99, 0.15), at +0.98 C/m². Of that, +0.75 comes from the electrons with the atoms held, and +0.23 from the atoms' shifts, to which the vibration at 149 cm⁻¹ (53% Ge and 42% Se, by kinetic energy) gives +0.13.", "A plate's most nearly longitudinal thickness vibration has a coupling k² of up to 18.1%, with the plate's normal along c. Along it, the static permittivity with the cell held is 16.0, and the stiffness against stretching is 29 GPa. A shear thickness vibration's k² is up to 20.5%, with the normal along (x, y, z) = (0.00, 0.61, 0.79). Its motion is along (x, y, z) = (0.00, −0.52, 0.86), with an e of 0.77 C/m² in size and a stiffness at zero field of 13.2 GPa. The static permittivity along that normal is 19.8.", "In a film that its substrate holds in the plane, the transverse coefficient e₃₁,f, which is the charge on its faces for a stretch in the plane, is up to 1.52 C/m² in size, with the film's normal along (x, y, z) = (0.00, −0.97, 0.23). With that normal, e₃₁,f is −1.52 C/m² for a stretch along (x, y, z) = (1.00, 0.00, 0.00), against −0.15 for one across that. Of the −1.52, −1.13 comes from the electrons with the atoms held, and −0.39 from the atoms' shifts, to which the vibration at 149 cm⁻¹ (53% Ge and 42% Se, by kinetic energy) gives −0.36. The harvesting figure e₃₁,f²/ε is up to 9.6 GPa, with the normal along (x, y, z) = (0.00, −0.90, 0.43), where e₃₁,f is 1.50 C/m² in size and the film's relative permittivity is 26.2.", "In size, the largest longitudinal d is 44.7 pC/N, along c. The largest voltage coefficient g of a plate with electrodes on its faces, which is d over the free crystal's permittivity, both along its normal, is 237 mV m/N, along c. The largest shear coefficient of any cut is 62.2 pC/N in size, with the field along a, and the shear in a plane that contains the field. The hydrostatic coefficient, which is the polarisation that an equal pressure on all sides gives, is 25.7 pC/N in size. For a field along the polar axis, in whichever sense gives the larger result, the least of the three principal strain coefficients is −9.5 pC/N.", "Spin–orbit coupling more than halves the gap in r²SCAN+rVV10, so these values, which leave it out, may be far off.", "The remaining notes are on the crystal's structure and ground state.", "Another structure of this formula, one from the Materials Project in space group R-3m, whose strongest bonds, judged by their lengths, form a three-dimensional network, lies 11 meV per atom below the crystal.", "In r²SCAN+rVV10, a gap as narrow as this crystal's is often half the real one, or less."]}, "run_times": {"this_property": ["r²SCAN+rVV10 finite-difference Γ-point phonons with their ground state (4 atoms, 256 k-points): 17 s on 16 vCPUs (AMD EPYC).", "r²SCAN DFPT permittivity and Born charges with their ground state (4 atoms, 256 k-points, 864-point k-mesh for the density and further k-points of its own for the field's response): 77 s on 4 vCPUs (AMD EPYC).", "r²SCAN+rVV10 single point with Berry-phase polarisation, 5 runs (4 atoms, 9×9×9 k-mesh): 40 to 78 s each on 4 vCPUs (AMD EPYC), summing to 5.6 min.", "Together these used 32 vCPU-minutes."]}}